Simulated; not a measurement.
{"formula": "Hf6CrGa2", "space_group": "P-62m", "property": "plasma frequency and Fermi velocity", "method": {"name": "r²SCAN", "program": "The DFT code and BoltzTraP2 26.3.1", "known_error": "In our tests on 28 metals, its plasma frequencies missed the measured ones by 13% in the median and were mostly too high, most of all in the magnets Fe and FeSn, at 1.7 and 2.6 times the measured."}, "notes": ["BoltzTraP2 interpolated the bands from 724 irreducible k-points. The sums over the Fermi surface are at 300 K, without spin–orbit coupling. The plasma frequency is Drude's, unscreened. All electrons are taken to have one mean free path λ, which isn't calculated. Correlations that make electrons heavier are left out.", "These are the figures of the magnetic order that is given, and can change much with that order.", "The remaining notes are on the crystal's structure and ground state.", "r²SCAN puts the magnetic metals Cr, Fe and Co too low in energy beside many of their compounds, so one that has been made can seem unstable, most of all where that element is among its competing phases.", "r²SCAN can give a metal moments that are too large, or that the real one lacks, and can choose the wrong order."], "structure": {"cell": {"a": 7.719, "c": 3.433}, "sites": [["Hf", "3f", 0.3931, 0, 0], ["Hf", "3g", 0.739, 0, 0.5], ["Cr", "1a", 0, 0, 0], ["Ga", "2d", "1/3", "2/3", 0.5]], "relaxed_in": "r²SCAN", "starting_structure": "a calculated one from the Alexandria database"}, "values": {"plasma_frequency_eV": 2.22, "rms_fermi_velocity_1e5_m_per_s": 2.46, "resistivity_times_mean_free_path_1e-16_ohm_m2": 26.8, "lowest_plasma_frequency_eV": 1.67, "highest_plasma_frequency_eV": 3.03, "resistivity_times_mean_free_path_along_best_axis_1e-16_ohm_m2": 16.5, "resistivity_times_mean_free_path_along_worst_axis_1e-16_ohm_m2": 38.9}, "ground_state": {"method": "r²SCAN", "program": "dft", "energy_above_hull_meV_per_atom": 70, "magnetic_order": "antiferromagnetic"}, "notes_on_the_results": {"notes": ["The plasma frequency is 1.67 eV in the ab plane and 3.03 along c, with a root mean square of 2.22. On their own k-mesh, these sums have 0.61 states per eV and atom at the Fermi level.", "The resistivity times λ is 38.9 × 10⁻¹⁶ Ω m² in the ab plane and 16.5 along c, with a harmonic mean of 26.8."]}, "run_times": {"this_property": ["r²SCAN single point with band energies, 8 runs (18 atoms, 245 k-points, spin-polarised): from 3.1 min (bands at 48 k-points) to 13 min (bands at 298 k-points) on 16 vCPUs, summing to 58 min.", "BoltzTraP2, band interpolation and Boltzmann transport, 4 runs (18 atoms): from 4 s (18 bands, 48 irreducible k-points) to 8 s (20 bands, 724 irreducible k-points) on 4 vCPUs (AMD EPYC), summing to 25 s.", "Together these used 16 vCPU-hours."]}}